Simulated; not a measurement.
{"formula": "CsCdAuS2", "space_group": "Cmme", "property": "band gap under pressure", "method": {"name": "r²SCAN+rVV10, from cells of slightly less and more volume with the shape and atoms relaxed, at 0 K", "program": "dft", "known_error": "In our tests of r²SCAN on nine mostly stiff crystals without moments, the gap's dE/d ln V was on average 1.0 eV from the measured one and its dE/dP 7 meV per GPa, though a soft crystal's error per GPa can be many times that."}, "notes": ["The slopes leave out spin–orbit coupling, which can change them.", "The remaining notes are on the crystal's structure and ground state.", "The gap in r²SCAN+rVV10 is typically 20 to 30% too narrow, by our tests.", "With spin–orbit coupling a gap in r²SCAN+rVV10 is usually too narrow, so it needn't be nearer the real one than the gap without."], "caution": "Some of these results are doubtful; see the notes after them.", "structure": {"cell": {"a": 6.532, "b": 13.949, "c": 6.056}, "sites": [["Cs", "4g", 0, 0.25, 0.2713], ["Cd", "4a", 0.25, 0, 0], ["Au", "4d", 0, 0, 0.5], ["S", "8m", 0, 0.1103, 0.7869]], "relaxed_in": "r²SCAN+rVV10", "starting_structure": "a measured one from the Crystallography Open Database"}, "values": {"gap_slope_with_pressure_meV_per_GPa": null, "gap_slope_with_log_volume_eV": null, "least_direct_gap_slope_with_log_volume_eV": 2.18, "hydrostatic_bulk_modulus_GPa": 25.8}, "ground_state": {"method": "r²SCAN+rVV10", "program": "dft", "energy_above_hull_meV_per_atom": 0, "band_gap_eV": 2.53, "band_gap_with_spin_orbit_eV": 2.39, "magnetic_order": "none"}, "notes_on_the_results": {"notes": ["With 2% less and more volume (steps of 0.02 in ln V), and the shape and atoms relaxed, the pressure changes by +0.55 and −0.48 GPa, which is a bulk modulus of 25.8 GPa. Each 1% of volume changes a by 0.46%, b by 0.34% and c by 0.21%.", "The r²SCAN+rVV10 gap changes by −37 meV when squeezed and by +26 meV when stretched. Those make no single slope, as the top of the valence bands moves to another k-point when stretched. The squeezed side alone gives a dE/d ln V of 1.84 eV and the stretched side 1.32, and neither counts as a result.", "The least direct gap changes by −47 meV when squeezed and by +41 meV when stretched, so its dE/d ln V is 2.18 eV and its dE/dP is −84.6 meV per GPa."]}, "run_times": {"this_property": ["r²SCAN+rVV10 relaxation in a fixed cell, 6 runs (10 atoms, 144 k-points): from 9 s (1 step) to 14 s (3 steps) on 16 vCPUs (AMD EPYC), summing to 71 s.", "r²SCAN+rVV10 single point with band energies, 3 runs (10 atoms, 36 k-points): from 20 s (bands at 38 k-points) to 20 s (bands at 32 k-points) on 4 vCPUs (AMD EPYC), summing to 60 s.", "Together these used 23 vCPU-minutes."]}}